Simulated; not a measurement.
{"formula": "KBa2BiO5", "space_group": "Immm", "property": "effective masses", "method": {"name": "r²SCAN without spin–orbit coupling or phonons, as the bare bands' conductivity masses, averaged over each edge's carriers at 300 K", "program": "The DFT code and BoltzTraP2 26.3.1", "known_error": "We have no test on bands as narrow as its holes', whose masses depend strongly on the functional, and whose real carriers often hop as small polarons, while in our tests the electrons' masses of 12 semiconductors were 8% off HSE06's."}, "notes": ["A carrier's mass is the harmonic mean over directions.", "The distance to the next band is the least at one k-point, among the states within 0.1 eV of the edge.", "Spin–orbit coupling on its heavy atoms can change the masses markedly.", "Coordinates of k are in the reciprocal axes of the conventional cell.", "The remaining notes are on the crystal's structure and ground state.", "The gap in r²SCAN is typically 20 to 30% too narrow, by our tests."], "structure": {"cell": {"a": 4.28, "b": 6.478, "c": 12.221}, "sites": [["K", "2a", 0, 0, 0], ["Ba", "4j", 0.5, 0, 0.2764], ["Bi", "2c", 0.5, 0.5, 0], ["O", "2d", 0.5, 0, 0.5], ["O", "8l", 0, 0.2203, 0.3726]], "relaxed_in": "r²SCAN", "starting_structure": "a calculated one from the Alexandria database"}, "values": {"electron_mass_mₑ": 0.9, "electron_masses_by_direction_mₑ": {"along a": 0.62, "along c": 0.75, "along b": 2.5}, "electron_density_of_states_mass_mₑ": 0.95, "effective_density_of_conduction_states_at_300_K_per_cm3": 2.3e+19, "conduction_bottom_at": "Γ", "distance_to_the_next_conduction_band_eV": 2.5, "hole_mass_mₑ": 3.8, "hole_masses_by_direction_mₑ": {"along b": 2.1, "along c": 5.2, "along a": 8.2}, "hole_density_of_states_mass_mₑ": 7.8, "effective_density_of_valence_states_at_300_K_per_cm3": 5.5e+20, "valence_top_at": "zone-boundary point k = (0.5, 0, 0.5)", "distance_to_the_next_valence_band_eV": 0.03}, "ground_state": {"method": "r²SCAN", "program": "dft", "energy_above_hull_meV_per_atom": 42, "magnetic_order": "none"}, "run_times": {"this_property": ["r²SCAN single point with band energies, 2 runs (9 atoms, 72 k-points): 8 s (bands at 10 k-points) and 11 s (bands at 65 k-points) on 4 vCPUs (Intel Xeon).", "r²SCAN single point with band energies, 4 runs (9 atoms, 72 k-points): from 5 s (bands at 281 k-points) to 7 s (bands at 320 k-points) on 16 vCPUs, summing to 24 s.", "BoltzTraP2, band interpolation and Boltzmann transport (9 atoms, 5 bands, 498 irreducible k-points): 29 s on 4 vCPUs (Intel Xeon).", "Together these used 9.6 vCPU-minutes."]}}